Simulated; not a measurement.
{"what": "The passage of one Bi atom through monolayer 1H-MoTe₂ with no defect.", "series": ["Metals through monolayer 1H-MoTe₂ with no defect (the metal changes)", "Bi through openings in monolayer 1H-MoTe₂ (the opening changes)", "Bi through sheets with no defect (the sheet changes)"], "method": "Plane-wave PAW DFT in our DFT code, with a smooth cutoff about 450 eV, Gaussian smearing of 0.01 eV, a dipole correction and a search for lower electronic states at each minimum and top. Structures, and every value that names no other method, are from r²SCAN+rVV10 on Γ alone, at its own lattice constant. The values of HSE06+rVV10, rev-vdW-DF2, RPBE are single points at those structures, and not their own minima or saddles. HSE06's rVV10 has our DFT code's own fitted damping. RPBE has no dispersion. Each value under energies includes the change that r²SCAN+rVV10 gave on a Γ-centred 3×3 k-mesh. The periodic cell is neutral, with one guest, and the sheet free-standing, with no substrate, metal film or field. Energies are static, with no zero-point or thermal terms, and with collinear spin and no spin–orbit coupling.", "search": "The learned potential PET-MAD-S 1.6 proposed the structures: it dropped the atom on up to ten spots of each face (or of one, where they're alike) and put it at 16 random places in the sheet, all within 2.6 Å of the cell's middle, and relaxed 6 ways through, of which 1 had its minima relaxed in DFT. The minima and tops given here were then relaxed in r²SCAN+rVV10, with every atom free and the cell fixed, the tops by a climbing elastic band. The atom was also dropped on any of the usual sites that those lacked in r²SCAN+rVV10 itself. The path is the lowest over all those hops, which may be joined through copies by symmetry. Hops that looked far lower than the highest weren't climbed. No path was tried on which the atom stays behind in place of one of the sheet's, so a lower route may exist. The landings and the path were chosen on the coarser k-mesh. In choosing the deepest minimum, one more within 0.15 eV of the lowest was also compared on the finer one.", "lab_check": "The barriers are unchecked, as we found no measured one for a metal's passage through a known opening. Against related measurements, mostly on supported sheets or bulk crystals, r²SCAN+rVV10 missed two of our marks. Taking a top under the free atom's energy plus 0.3 eV as passable, it gave 4 of 5 reported outcomes (3 of them inferred with DFT's help), but not the only one that was blocked, Au at bilayer silica. For K on graphene it gave a binding 46% (0.46 eV) stronger, and a height just over 7% lower, than those on graphite, against marks of 25% and 7%. It met our marks on 6 bond lengths in graphene's holes (1.2% off on average; 4 are EXAFS fits of N-doped carbon powders) and on adatoms' sites and magnetism (5 of 6 right, but not Co's site).", "known_errors": "The search can miss a lower path or minimum. A second one, with other random starts and twice the effort, moved 5 of 58 random cases' barriers by over 0.1 eV: one down by 0.4 eV (53%), and four up by 8 to 14%. Another learned potential led DFT to a barrier over 0.1 eV lower in 2 of 27 (by 4 to 5%), and to such a deeper minimum in 1 of 28 (by 7% of its binding). Cells about twice as large moved 10 barriers by 0.05 eV on average (1.5% of their mean, but 45% of the smallest), and their binding energies by up to 7%, though the cases that depend most on the k-mesh weren't among them. In 4 cases VASP, on the same structures, differed by up to 0.02 eV in the barrier (at most 8%) and up to 0.13 eV in the binding energy (29% of that one).", "definitions": "A minimum counts if the guest has pulled none of the sheet's atoms from its place, or else only where no other was found. A landing is the lowest such one that an atom dropped from that side relaxed into, which can lie within the sheet, or at which the proposed paths stopped at over 2.3 Å from the middle on that side, if the way from there has the same top. A barrier is the path's top over that landing, so it leaves out the energy to get away again afterwards. The binding energy is the free atom's and the empty sheet's, less that of the deepest minimum that counts, which needn't lie on the path. A height is over the sheet's middle plane, as that lies about the atom. The solid metal is rhombohedral Bi.", "empty_sheet": {"cell": "Mo21Te42", "unstrained_lattice_constant_A": 3.54, "faces_are_alike": true, "widest_straight_channel_radius_to_the_nuclei_A": 2.04, "cell_moment_muB": {"r²SCAN+rVV10": 0.0, "HSE06+rVV10": 0.0, "rev-vdW-DF2": 0.0, "RPBE": 0.0}, "highest_filled_and_lowest_empty_level_from_the_upper_vacuum_eV": {"r²SCAN+rVV10": [-5.07, -3.9], "HSE06+rVV10": [-5.31, -3.77]}}, "free_atom_moment_muB": {"r²SCAN+rVV10": 3.0, "HSE06+rVV10": 3.0, "rev-vdW-DF2": 3.0, "RPBE": 3.0}, "outcome": "In r²SCAN+rVV10 the cell's moment is 3 μB at the upper landing and 1 at the top, so the barrier assumes that the spin changes freely on the way.", "energies": {"barrier_from_above_eV": {"r²SCAN+rVV10": 2.23, "HSE06+rVV10": 2.71, "rev-vdW-DF2": 1.85, "RPBE": 1.5}, "binding_energy_eV": {"r²SCAN+rVV10": 0.37, "HSE06+rVV10": 0.47, "rev-vdW-DF2": 0.46, "RPBE": 0.0}, "top_over_the_free_atom_eV": {"r²SCAN+rVV10": 1.86, "HSE06+rVV10": 2.24, "rev-vdW-DF2": 1.39, "RPBE": 1.5}, "deepest_minimum_over_the_solid_metal_eV": {"r²SCAN+rVV10": 2.17}, "top_over_the_solid_metal_eV": {"r²SCAN+rVV10": 4.41}}, "agreement": {"barrier_from_above": "The 4 functionals span 1.21 eV (54% of r²SCAN+rVV10's value), and agree on the sign.", "binding_energy": "The 4 functionals span 0.47 eV (127% of r²SCAN+rVV10's value), and agree on the sign.", "top_over_the_free_atom": "The 4 functionals span 0.85 eV (46% of r²SCAN+rVV10's value), and agree on the sign."}, "rates": {"about": "log₁₀ of the passages a second of an atom at the upper landing, by Arrhenius's law with an assumed, and not calculated, attempt frequency of 10¹³ per second. It leaves out getting away on the far side, and the atom's leaving by easier ways.", "at_100_C": {"r²SCAN+rVV10": -17.1, "HSE06+rVV10": -23.6, "rev-vdW-DF2": -12.0, "RPBE": -7.3, "spread_in_decades": 16.3}, "at_400_C": {"r²SCAN+rVV10": -3.7, "HSE06+rVV10": -7.3, "rev-vdW-DF2": -0.9, "RPBE": 1.8, "spread_in_decades": 9.1}}, "landing_from_above": {"height_A": 4.72, "nearest_neighbours_A": {"Te": [3.57, 3.58, 3.59]}, "guest_hirshfeld_moment_muB": 2.37, "guest_bader_charge_e": 0.08, "largest_move_of_a_sheet_atom_A": 0.02, "cell_moment_muB": {"r²SCAN+rVV10": 3.0, "HSE06+rVV10": 3.0, "rev-vdW-DF2": 3.0, "RPBE": 3.0}, "highest_filled_and_lowest_empty_level_from_the_upper_vacuum_eV": {"r²SCAN+rVV10": [-4.87, -3.87], "HSE06+rVV10": [-5.07, -3.74]}}, "top_of_the_path": {"height_A": 4.37, "nearest_neighbours_A": {"Te": [2.65]}, "guest_hirshfeld_moment_muB": 0.56, "guest_bader_charge_e": 0.37, "sheet_bonds_opened": ["Mo–Te from 2.72 to 5.51 Å", "Mo–Te from 2.72 to 5.25 Å", "Mo–Te from 2.72 to 6.25 Å"], "largest_move_of_a_sheet_atom_A": 3.6, "cell_moment_muB": {"r²SCAN+rVV10": 1.0, "HSE06+rVV10": 1.0, "rev-vdW-DF2": 1.0, "RPBE": 1.0}, "highest_filled_and_lowest_empty_level_from_the_upper_vacuum_eV": {"r²SCAN+rVV10": [-4.46, -4.18], "HSE06+rVV10": [-4.66, -4.09]}, "energy_of_bending_the_sheet_alone_eV": 4.73}, "path": {"about": "From above to below, in r²SCAN+rVV10, without the finer mesh. Energies count from the landing from above, and the images' include the smearing's entropy.", "steps": [{"minimum_eV": 0.0, "height_A": 4.72, "nearest_neighbours_A": {"Te": [3.57, 3.58, 3.59]}}, {"hop": "climbed", "top_eV": 0.26, "images_height_A": [4.72, 4.76, 4.55, 4.45, 4.49], "images_eV": [0.0, 0.01, 0.26, 0.13, 0.11], "images_cell_moment_muB": [3.0, 3.0, 3.0, 1.0, 1.0]}, {"minimum_eV": 0.11, "height_A": 4.49, "nearest_neighbours_A": {"Te": [2.79]}}, {"hop": "a copy of another by symmetry", "top_eV": 2.23, "images_height_A": [4.49, 4.42, 4.42, 4.6, 4.71, 4.37, 3.27, 2.13, 1.73], "images_eV": [0.11, 0.31, 1.09, 1.97, 2.06, 2.23, 1.68, 0.71, 0.16], "images_cell_moment_muB": [1.0, 1.0, 1.0, 1.0, 1.0, 1.0, 1.0, 1.0, 1.0]}, {"minimum_eV": 0.16, "height_A": 1.73, "nearest_neighbours_A": {"Te": [2.7], "Mo": [2.78, 2.8, 2.81]}}, {"hop": "climbed", "top_eV": 2.04, "images_height_A": [1.73, 1.6, 1.61, 1.53, 1.18], "images_eV": [0.16, 2.04, 1.8, 1.74, 1.86], "images_cell_moment_muB": [1.0, 1.0, 1.0, 1.0, 3.0], "its_dips_relaxed": [{"minimum_eV": 1.54, "height_A": 1.65, "nearest_neighbours_A": {"Te": [2.9], "Mo": [2.92, 2.97]}}]}, {"minimum_eV": 1.86, "height_A": 1.18, "nearest_neighbours_A": {"Mo": [2.82, 2.84, 3.14], "Te": [2.86]}}, {"hop": "climbed", "top_eV": 2.17, "images_height_A": [1.18, 1.11, 0.81, 0.22, 0.0], "images_eV": [1.86, 1.9, 2.17, 1.97, 1.55], "images_cell_moment_muB": [3.0, 3.0, 1.0, 1.0, 1.0]}, {"minimum_eV": 1.55, "height_A": 0.0, "nearest_neighbours_A": {"Mo": [2.7, 2.79, 2.88], "Te": [2.82, 2.82]}}, {"hop": "climbed", "top_eV": 2.13, "images_height_A": [0.0, -0.24, -0.85, -1.07, -1.18], "images_eV": [1.55, 1.96, 2.13, 1.92, 1.86], "images_cell_moment_muB": [1.0, 1.0, 1.0, 3.0, 3.0]}, {"minimum_eV": 1.86, "height_A": -1.18, "nearest_neighbours_A": {"Mo": [2.82, 2.84, 3.14], "Te": [2.86]}}, {"hop": "a copy of another by symmetry", "top_eV": 2.04, "images_height_A": [-1.18, -1.53, -1.61, -1.6, -1.73], "images_eV": [1.86, 1.74, 1.8, 2.04, 0.16], "images_cell_moment_muB": [3.0, 1.0, 1.0, 1.0, 1.0], "its_dips_relaxed": [{"minimum_eV": 1.54, "height_A": -1.65, "nearest_neighbours_A": {"Te": [2.9], "Mo": [2.92, 2.97]}}]}, {"minimum_eV": 0.16, "height_A": -1.73, "nearest_neighbours_A": {"Te": [2.7], "Mo": [2.78, 2.8, 2.81]}}, {"hop": "climbed", "top_eV": 2.23, "images_height_A": [-1.73, -2.13, -3.27, -4.37, -4.71, -4.6, -4.42, -4.42, -4.49], "images_eV": [0.16, 0.71, 1.68, 2.23, 2.06, 1.97, 1.09, 0.31, 0.11], "images_cell_moment_muB": [1.0, 1.0, 1.0, 1.0, 1.0, 1.0, 1.0, 1.0, 1.0]}, {"minimum_eV": 0.11, "height_A": -4.49, "nearest_neighbours_A": {"Te": [2.79]}}, {"hop": "a copy of another by symmetry", "top_eV": 0.26, "images_height_A": [-4.49, -4.45, -4.55, -4.76, -4.72], "images_eV": [0.11, 0.13, 0.26, 0.01, 0.0], "images_cell_moment_muB": [1.0, 1.0, 3.0, 3.0, 3.0]}, {"minimum_eV": 0.0, "height_A": -4.72, "nearest_neighbours_A": {"Te": [3.57, 3.58, 3.59]}}], "higher_paths_tops_eV": [2.45]}, "structures": {"about": "Cartesian positions in Å, from r²SCAN+rVV10, of the guest and of 24 of the sheet's atoms about its way.", "cell": [[15.928, 3.065, 0.0], [-10.619, 12.261, 0.0], [0.0, 0.0, 18.0]], "empty": ["Mo 0.00 2.04 0.00", "Te 1.77 1.02 1.80", "Te 1.77 1.02 -1.80", "Te 0.00 4.09 1.80", "Te 0.00 4.09 -1.80", "Mo 3.54 2.04 0.00", "Mo -3.54 -4.09 0.00", "Te -1.77 -5.11 1.80", "Te -1.77 -5.11 -1.80", "Te -3.54 -2.04 1.80", "Te -3.54 -2.04 -1.80", "Mo 0.00 -4.09 0.00", "Te 1.77 -5.11 1.80", "Te 1.77 -5.11 -1.80", "Mo -1.77 -1.02 0.00", "Te 0.00 -2.04 1.80", "Te 0.00 -2.04 -1.80", "Mo -3.54 2.04 0.00", "Te -1.77 1.02 1.80", "Te -1.77 1.02 -1.80", "Mo 3.54 -4.09 0.00", "Mo 1.77 -1.02 0.00", "Te 3.54 -2.04 1.80", "Te 3.54 -2.04 -1.80"], "landing_from_above": ["Bi -0.01 -0.01 4.73", "Mo 0.00 2.04 0.01", "Te 1.78 1.03 1.80", "Te 1.77 1.02 -1.79", "Te 0.00 4.09 1.80", "Te 0.00 4.08 -1.79", "Mo 3.55 2.05 -0.01", "Mo -3.54 -4.09 0.00", "Te -1.77 -5.12 1.79", "Te -1.77 -5.11 -1.80", "Te -3.54 -2.05 1.80", "Te -3.53 -2.04 -1.79", "Mo 0.00 -4.10 -0.01", "Te 1.77 -5.11 1.79", "Te 1.77 -5.11 -1.80", "Mo -1.77 -1.02 0.01", "Te 0.00 -2.05 1.80", "Te 0.00 -2.04 -1.79", "Mo -3.55 2.05 -0.01", "Te -1.78 1.03 1.80", "Te -1.77 1.02 -1.79", "Mo 3.54 -4.08 0.00", "Mo 1.77 -1.02 0.01", "Te 3.54 -2.04 1.80", "Te 3.54 -2.04 -1.79"], "top_of_the_path": ["Bi -0.15 -0.61 4.26", "Mo 0.04 2.00 -0.06", "Te 1.79 0.94 1.69", "Te 1.81 1.00 -1.85", "Te 0.04 4.06 1.75", "Te 0.02 4.08 -1.83", "Mo 3.59 2.04 -0.06", "Mo -3.47 -4.06 -0.08", "Te -1.67 -5.00 1.71", "Te -1.71 -5.10 -1.88", "Te -3.40 -2.03 1.69", "Te -3.48 -2.00 -1.86", "Mo 0.02 -3.93 -0.15", "Te 1.71 -4.98 1.72", "Te 1.76 -5.09 -1.87", "Mo -1.59 -1.10 -0.12", "Te -1.74 -2.62 4.90", "Te 0.03 -2.04 -2.05", "Mo -3.51 2.01 -0.01", "Te -1.65 0.88 1.74", "Te -1.75 0.99 -1.84", "Mo 3.52 -4.05 -0.07", "Mo 1.65 -1.10 -0.13", "Te 3.43 -2.02 1.72", "Te 3.53 -2.00 -1.86"]}, "run_times": ["relaxation with r²SCAN+rVV10 in our DFT code (3 atoms): 9 s on 8 vCPUs (AMD EPYC).", "starting structures, relaxed by the learned potential PET-MAD-S 1.6 (63 atoms): 33 s on 4 vCPUs (AMD EPYC).", "r²SCAN+rVV10 relaxations in our DFT code, with searches for lower electronic states, 11 runs (63 to 64 atoms): 117 to 1,287 s each on 16 vCPUs (AMD EPYC).", "a search for resting places and paths, by the learned potential PET-MAD-S 1.6 (64 atoms): 1,301 s on 8 vCPUs (AMD EPYC).", "r²SCAN+rVV10 climbing elastic band in our DFT code, with a search for lower electronic states at its top, 6 runs (64 atoms): 1,548 to 3,122 s each on 16 vCPUs (AMD EPYC).", "single points in our DFT code, with searches for lower electronic states, by r²SCAN+rVV10, rev-vdW-DF2, RPBE, 5 runs (1 to 64 atoms): 51 to 939 s each on 16 vCPUs (AMD EPYC).", "HSE06+rVV10 single point in our DFT code, started from r²SCAN+rVV10's, with searches for lower electronic states, 4 runs (1 to 64 atoms): 17 to 40 s each on one H200.", "single points in our DFT code, with searches for lower electronic states, by r²SCAN+rVV10 (63 atoms): 775 s on 16 vCPUs (AMD EPYC).", "r²SCAN+rVV10 relaxation of the solid metal in our DFT code (2 atoms): 22 s on 8 vCPUs (AMD EPYC)."]}